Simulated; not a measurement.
{"formula": "Sr2Ni2ZrS5", "space_group": "C2/m", "property": "plasma frequency and Fermi velocity", "method": {"name": "r²SCAN", "program": "The DFT code and BoltzTraP2 26.3.1", "known_error": "In our tests on 28 metals, its plasma frequencies missed the measured ones by 13% in the median and were mostly too high, most of all in the magnets Fe and FeSn, at 1.7 and 2.6 times the measured."}, "notes": ["BoltzTraP2 interpolated the bands from 434 irreducible k-points. The sums over the Fermi surface are at 300 K, without spin–orbit coupling. The plasma frequency is Drude's, unscreened. All electrons are taken to have one mean free path λ, which isn't calculated. Correlations that make electrons heavier are left out.", "These are the figures of the magnetic order that is given, and can change much with that order.", "The remaining notes are on the crystal's structure and ground state.", "Without a U, r²SCAN can turn an insulating sulfide or selenide with moments into a metal, as r²SCAN did GaV₄S₈ in our tests, though most such metals had no gap in HSE06 either.", "r²SCAN can give a metal moments that are too large, or that the real one lacks, and can choose the wrong order."], "caution": "The crystal's structure or ground state is in some doubt; see the notes after the results.", "values": {"plasma_frequency_eV": 1.37, "rms_fermi_velocity_1e5_m_per_s": 1.99, "resistivity_times_mean_free_path_1e-16_ohm_m2": 58.5, "lowest_plasma_frequency_eV": 0.39, "highest_plasma_frequency_eV": 2.15, "resistivity_times_mean_free_path_along_best_axis_1e-16_ohm_m2": 26.5, "resistivity_times_mean_free_path_along_worst_axis_1e-16_ohm_m2": 665}, "structure": {"cell": {"a": 13.049, "b": 3.845, "c": 8.736, "beta": 114.27}, "sites": [["Sr", "4i", 0.1762, 0, 0.6956], ["Ni", "4i", 0.448, 0, 0.7198], ["Zr", "2a", 0, 0, 0], ["S", "2d", 0, 0.5, 0.5], ["S", "4i", 0.1497, 0, 0.3096], ["S", "4i", 0.3838, 0, 0.0623]], "relaxed_in": "r²SCAN", "starting_structure": "a calculated one, made by putting other elements into a structure from the Materials Project or the Crystallography Open Database and relaxing it with the learned potential PET-OMat"}, "ground_state": {"method": "r²SCAN", "program": "dft", "energy_above_hull_meV_per_atom": 48, "magnetic_order": "antiferromagnetic"}, "notes_on_the_results": {"notes": ["The plasma frequency is 2.15 eV along b, 0.92 at 4° from a and 0.39 at 4° from the normal to the ab plane, with a root mean square of 1.37. On their own k-mesh, these sums have 0.36 states per eV and atom at the Fermi level.", "The resistivity times λ is 26.5 × 10⁻¹⁶ Ω m² along b, 83.3 along a and 665 normal to the ab plane, with a harmonic mean of 58.5.", "The remaining notes are on the crystal's structure and ground state.", "Against the structure on which the magnetic orders were first compared, the lowest one's relaxation strains the crystal by up to 1.4% and shifts atoms by up to 0.04 Å."]}, "run_times": {"this_property": ["r²SCAN single point with band energies, 5 runs (20 atoms, 324 k-points, spin-polarised): from 58 s (bands at 62 k-points) to 1.7 min (bands at 320 k-points) on 16 vCPUs (AMD EPYC), summing to 7.0 min.", "BoltzTraP2, band interpolation and Boltzmann transport, 3 runs (20 atoms): from 6 s (16 bands, 62 irreducible k-points) to 7 s (18 bands, 434 irreducible k-points) on 4 vCPUs (AMD EPYC), summing to 19 s.", "Together these used 1.9 vCPU-hours."]}}